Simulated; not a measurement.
{"formula": "Rb2AgVSe4", "space_group": "Fddd", "property": "orbital make-up of the electronic states", "method": {"name": "r²SCAN+rVV10, with Löwdin's projections of the states", "program": "our DFT code", "known_error": "In our tests on 61 crystals, our DFT code and VASP agreed within 0.05 eV on a centre and 1 point on a share nine times in ten, but another choice of orbitals often changes a share by 10 to 60% of itself, and typically moves a centre by 0.1 eV, or by 0.3 for an early metal's d and 0.7 for a metal's p."}, "notes": ["Our DFT code projects the states on free atoms' orbitals, made orthogonal by Löwdin's method, and our own script averages over energy, so counts and shares are approximate.", "A shell's centre is the mean energy of the middle 80% of its filled states, over all its element's atoms, and its marks are the means around their 10% and 90% points. Its count includes its share of the bonds, so a formally empty shell has one too.", "Energies are from the valence-band top, and states are counted down to −12 eV, or −17 for Rb 4p, V 3d and Se 4p. A shell may have gaps between its marks, so its centre is a mean and needn't be a level. Weight in a distant band can pull a mark far out, and the centre too.", "The shares of the highest filled and the lowest empty state are means over any states that are degenerate with them. Those within 0.3 eV can differ, since a flatter band nearby can outweigh that state.", "The rest of the states lies in shells that aren't named, such as most elements' outer s, or in no orbital, as between the atoms. Most metals' empty p shells aren't projected on, so their neighbours' counts and shares take in part of that weight.", "These states are calculated without spin–orbit coupling, which would split Rb 4p and Se 4p.", "The remaining notes are on the crystal's structure and ground state.", "r²SCAN+rVV10 puts Cu's and Ag's filled d levels too high, so such a compound's gap is typically 0.6 to 1.1 eV too narrow, and can close."], "structure": {"origin_choice": 2, "cell": {"a": 5.973, "b": 13.63, "c": 23.677}, "sites": [["Rb", "16g", 0.125, 0.125, 0.4429], ["Ag", "8a", 0.125, 0.125, 0.125], ["V", "8b", 0.125, 0.125, 0.625], ["Se", "32h", 0.0843, 0.2745, 0.9327]], "relaxed_in": "r²SCAN+rVV10", "starting_structure": "a measured one from the Crystallography Open Database"}, "values": {"filled_shells": {"Rb 4p": {"electrons_per_atom": 6.0, "centre_eV": -10.66, "lower_mark_eV": -10.7, "upper_mark_eV": -10.6}, "Ag 4d": {"electrons_per_atom": 9.7, "centre_eV": -3.86, "lower_mark_eV": -4.5, "upper_mark_eV": -1.7}, "V 3d": {"electrons_per_atom": 3.8, "centre_eV": -2.27, "lower_mark_eV": -5.1, "upper_mark_eV": -1.6}, "Se 4p": {"electrons_per_atom": 4.7, "centre_eV": -2.08, "lower_mark_eV": -3.9, "upper_mark_eV": -0.5}}, "shares_within_0.3_eV_of_the_valence_band_top_percent": {"Se 4p": 84, "Ag 4d": 12, "V 3d": 1, "the rest": 2}, "shares_within_0.3_eV_of_the_conduction_band_bottom_percent": {"V 3d": 69, "Se 4p": 24, "Ag 4d": 2, "the rest": 5}, "shares_of_the_highest_filled_state_percent": {"Se 4p": 85, "Ag 4d": 12, "V 3d": 1, "the rest": 2}, "shares_of_the_lowest_empty_state_percent": {"V 3d": 72, "Se 4p": 16, "Ag 4d": 1, "the rest": 10}}, "ground_state": {"method": "r²SCAN+rVV10", "program": "our DFT code", "energy_above_hull_meV_per_atom": 0, "magnetic_order": "none"}, "notes_on_the_results": {"notes": ["The highest energy at which Rb 4p holds most of the states is −10.50 eV, and the next band begins 5.60 eV above that."]}, "run_times": {"this_property": ["Our DFT code, r²SCAN+rVV10 single point with density of states (16 atoms, 5×5×5 k-mesh, 11×11×11 k-mesh for the density of states): 1.9 min on 16 vCPUs (AMD EPYC)."]}}